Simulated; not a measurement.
{"subject": "A step of wet etching: the Si–Ge bond of Si(OH)₃–GeH₃, attacked in water by H₂SO₅, as an oxidant, with 3 further water molecules", "context": "The cluster is a free molecule that stands for one site of SiGe, with no lattice to hold it. The etchant is met in sulfuric acid with H₂O₂. Clusters and etchants are crossed systematically, so this needn't be a workable etch, and one step's rate isn't a film's etch rate.", "cluster_smiles": "O[Si:1](O)(O)[GeH3:2]", "etchant_smiles": "[OH:3][O:4]S(O)(=O)=O", "numbered_atoms": "1 is the centre, 2 leaves it, and 3 or an atom like it attacks, and parts from 4. Protons on N, O, S and halogens are free to move, so the names are of the starting forms.", "total_charge": 0, "method": {"search": "A learned potential (OrbMol-v2), with a correction for the solvent that we fitted to DFT, searched at random for the complexes, intermediates and saddles, with protons passing directly or by way of the other molecules. It kept only paths on which the named etchant breaks the named bond, though a water may bind the centre too, and which leave the cluster's other bonds whole. So an attack by another of the molecules, on another bond or on a capping group may be faster. Most of that search ran on a quicker network that we taught to copy the potential, which then refined the lowest. All structures are closed shells, so no path by way of radicals, or of the solid's own electrons and holes, was searched.", "structures_and_vibrations": "B3LYP-D4 in PySCF, in a C-PCM continuum of water with SMD's radii (but at least 2 Å for metals), then converged the lowest candidates, followed each saddle downhill to both its ends by relaxations in short steps, and gave the vibrations, by differences of its forces. Its basis is def2-SVP on H to F, and def2-TZVP on heavier atoms without the main groups' f functions, with diffuse functions on N, chalcogens and halogens. Every structure, vibration and energy here is from DFT or beyond. ", "energies": "Final energies are single points by PySCF, in the def2-TZVPD basis with density fitting, in SMD's continuum of water at 25 °C, with SMD18's radii for Br and I and at least 2 Å for each metal. Elements past Kr have def2's scalar-relativistic core potentials, and there is no other relativity, no spin–orbit coupling and no counterpoise correction. The second continuum is C-PCM, with 1.2 times the van der Waals radii (1.32 Å for H, and at least 2.4 Å for metals) and no surface tensions. The values in a vacuum are on the same structures. There most ions with two or more negative charges don't bind their last electrons, which only the basis holds in. CCSD(T) is a composite estimate of its basis limit in a vacuum, with ωB97M-V's solvation energy added: Hartree–Fock in quadruple zeta, MP2's correlation extrapolated from triple and quadruple zeta (both by PySCF), and Psi4's DLPNO-CCSD(T) less its local MP2 in triple zeta, with its normal cut-offs, but for a tight one on pairs and looser ones on triples. The bases are jun-cc-pV(n+d)Z for H, B to F and Al to Cl, cc-pwCVnZ for the d block, and aug-cc-pwCVnZ less its highest diffuse shell for the heavier p block, with core potentials from Cu on. The d block's outer cores and the heavier p block's d shells are correlated, and other cores are frozen. On 14 small reactions of ours, the local approximation was 0.014 eV (0.6% of their mean size) from canonical CCSD(T) on average, and at most 0.04 eV (3%), and bound every complex a little too weakly.", "charges_and_bond_orders": "Charges, Wiberg's bond orders (both in intrinsic atomic orbitals) and frontier levels are ωB97M-V's in SMD. Atoms are numbered by their lines in that point's own structure, and angles are in degrees.", "free_energies": "A free energy adds to each method's energy the zero-point and thermal terms of a rigid rotor and harmonic oscillator, with Grimme's free-rotor entropy for soft modes, at 1 mol/L. Each state is the lowest arrangement that was found for it, with no symmetry number or entropy of conformers, so values are for one bond. Changes of conformer and of hydrogen bonds, the moves of protons away from an intermediate's centre or within the reactants' and products' complexes, and a metal's uptake of water are all taken to be fast.", "barriers_and_rates": "The barrier is the largest rise in free energy along the path, from the separate reactants, their complex, or any intermediate that is reached before that rise's top. B3LYP-D4, with estimated thermal terms, judges which minima off the path are so reached. But where such a minimum seemed deep enough to raise the barrier, and its way in lay within about 30 kJ/mol of that top, ωB97M-V at 25 °C settles it for all methods. Every method's barrier is along the path that is lowest by ωB97M-V, which needn't be its own lowest. Rates are Eyring's, with no tunnelling or recrossing. The continuum is that of pure water at 25 °C at every temperature, which is a rough stand-in for a hot or concentrated bath, and its own entropy is counted in the energy. Bringing molecules together costs a gas's entropy here, so a barrier from the separate reactants probably grows too fast with temperature, by roughly 15 kJ/mol in 100 K, and these rates give no reliable activation energy."}, "known_errors": "These calculations missed their check against measurements, in every method. On 31 measured rates of molecules in water, ωB97M-V's barriers are 13 kJ/mol (17%) off on average, which is over a hundredfold in rate. It orders 49 of 53 clearly different pairs of molecules' rates rightly, but its differences are about as far off as the measured ones are large. Against 19 etch rates of Si, Ge and their compounds, each taken as one site's barrier, it's 27 kJ/mol (30%) off, and orders only 16 of 21 clear pairs rightly, so it doesn't predict selectivities. Its 22 activation energies are 30 kJ/mol (51%) too low on average. No molecule tested an oxidation, fluoride's attack on Si, or any bond of Si or Ge but Si–O, and nothing tested HfO₂, ZrO₂, a low-k film or any III–V compound but AlN. For bonds of Ge, ωB97M-V rightly makes SiGe slower than Si in TMAH, but with a barrier 40 kJ/mol (46%) too high. That of Ge in H₂O₂ is 57 (83%) too high, which wrongly makes it slower than Si there, though it really etches far faster. In our oxidations by peroxides, ωB97M-V is on average 14 kJ/mol (about 12% of the barrier) above CCSD(T) at 100 highest saddles whose O–O is over 1.7 Å, by up to 49, but on average level with it at 292 shorter ones. So a barrier with a long O–O is probably too high, and its choice between two mechanisms with unlike O–O lengths is unreliable. The products' complex is the lowest oxidised form that was found, which may lie further steps beyond the last saddle. In our own tests, three new searches in place of the one, with an earlier and less thorough way of following them up, moved 102 barriers by 4 kJ/mol (6%) on average, 13 of them by over 10, and by at most 26. Converging and vibrating the structures again in a triple-zeta basis on every atom moved 21 smaller cases' barriers by 1.2 kJ/mol (1.4%) on average, and by at most 4. The forces leave out the grid's response. Adding it, on a finer grid, moved 34 structures' free energies by 0.3 kJ/mol on average (0.4% of a typical barrier), and by at most 3.", "separate_reactants": {"about": "The zero of every level is the cluster alone at 1 mol/L, and the etchant together with its waters at 1 mol/L, each in the continuum. That leaves out the coming together of HSO₅⁻ and H₃O⁺ from a dilute bath, whose free energy is +20 kJ/mol by ωB97M-V at 1 mol/L, from three waters round each.", "cluster": {"centre": "Si2", "centre's_charge": 1.61, "centre's_neighbours": [{"atoms": "Si2–Ge5", "group": "GeH₃, which leaves", "length_ang": 2.386, "bond_order": 0.88, "charge": 0.12}, {"atoms": "Si2–O1", "group": "OH", "length_ang": 1.647, "bond_order": 0.74, "charge": -0.92, "hydrogen_bonds_accepted": 0, "angle_from_the_leaving_atom": 112}, {"atoms": "Si2–O3", "group": "OH", "length_ang": 1.647, "bond_order": 0.74, "charge": -0.92, "hydrogen_bonds_accepted": 0, "angle_from_the_leaving_atom": 112}, {"atoms": "Si2–O4", "group": "OH", "length_ang": 1.647, "bond_order": 0.74, "charge": -0.92, "hydrogen_bonds_accepted": 0, "angle_from_the_leaving_atom": 112}], "highest_filled_eV": -9.786, "lowest_empty_eV": 0.733}, "etchant_with_its_waters": {"molecules": "HSO₅⁻ + H₃O⁺ + 2 H₂O", "highest_filled_eV": -10.793}}, "mechanism": "oxidation in several steps", "lowest_path_found": [{"point": "the reactants' complex", "molecules": "HSO₅⁻ + GeSiH₆O₃ + H₃O⁺ + 2 H₂O", "free_energy_at_25_C_kJ_per_mol": {"ωB97M-V": 15.6, "PBE0-D3(BJ)": 9.6, "r²SCAN-D4": 11.1, "LC-ωPBE-D3(BJ)": 14.6, "ωB97M-V in C-PCM": 12.0}, "energy_without_thermal_terms_by_ωB97M-V_kJ_per_mol": -46.3, "centre": "Si2", "centre's_charge": 1.55, "centre's_neighbours": [{"atoms": "Si2–Ge5", "group": "GeH₃, which leaves", "length_ang": 2.378, "bond_order": 0.91, "charge": 0.17}, {"atoms": "Si2–O1", "group": "OH", "length_ang": 1.636, "bond_order": 0.79, "charge": -0.92, "hydrogen_bonds_accepted": 0, "angle_from_the_leaving_atom": 107}, {"atoms": "Si2–O3", "group": "OH", "length_ang": 1.67, "bond_order": 0.7, "charge": -0.87, "hydrogen_bonds_accepted": 1, "angle_from_the_leaving_atom": 113}, {"atoms": "Si2–O4", "group": "OH", "length_ang": 1.647, "bond_order": 0.73, "charge": -0.9, "hydrogen_bonds_accepted": 1, "angle_from_the_leaving_atom": 112}]}, {"point": "saddle 1", "what": "Between the two ends of its descents, Si2–O6 forms, H21 moves from O6 to O13 and H23 moves from O12 to O1.", "unstable_mode_per_cm": "75i", "that_mode_mostly_changes": ["Si2–O6"], "free_energy_at_25_C_kJ_per_mol": {"ωB97M-V": 59.3, "PBE0-D3(BJ)": 62.7, "r²SCAN-D4": 58.6, "LC-ωPBE-D3(BJ)": 59.8, "ωB97M-V in C-PCM": 54.4}, "energy_without_thermal_terms_by_ωB97M-V_kJ_per_mol": 11.9, "centre": "Si2", "centre's_charge": 1.53, "centre's_neighbours": [{"atoms": "Si2–Ge5", "group": "GeH₃, which leaves", "length_ang": 2.381, "bond_order": 0.91, "charge": 0.17}, {"atoms": "Si2–O1", "group": "OH₂", "length_ang": 1.802, "bond_order": 0.48, "charge": -0.71, "hydrogen_bonds_accepted": 0, "angle_from_the_leaving_atom": 101}, {"atoms": "Si2–O3", "group": "OH", "length_ang": 1.632, "bond_order": 0.79, "charge": -0.91, "hydrogen_bonds_accepted": 0, "angle_from_the_leaving_atom": 120}, {"atoms": "Si2–O4", "group": "OH", "length_ang": 1.643, "bond_order": 0.76, "charge": -0.9, "hydrogen_bonds_accepted": 0, "angle_from_the_leaving_atom": 116}, {"atoms": "Si2–O6", "group": "OH(O)", "length_ang": 2.305, "bond_order": 0.19, "charge": -0.39, "hydrogen_bonds_accepted": 0, "angle_from_the_leaving_atom": 86}], "other_changing_bonds": [{"atoms": "O1–H23", "length_ang": 1.063, "bond_order": 0.58}, {"atoms": "O6–H21", "length_ang": 1.043, "bond_order": 0.62}, {"atoms": "O12–H23", "length_ang": 1.425, "bond_order": 0.24}, {"atoms": "O13–H21", "length_ang": 1.484, "bond_order": 0.21}], "other_imaginary_modes_counted_as_real_per_cm": ["53i"]}, {"point": "intermediate 1", "what": "an adduct", "molecules": "GeSiH₇SO₈⁻ + H₃O⁺ + 2 H₂O", "free_energy_at_25_C_kJ_per_mol": {"ωB97M-V": 51.0, "PBE0-D3(BJ)": 53.9, "r²SCAN-D4": 45.1, "LC-ωPBE-D3(BJ)": 56.1, "ωB97M-V in C-PCM": 54.3}, "energy_without_thermal_terms_by_ωB97M-V_kJ_per_mol": -12.2, "centre": "Si2", "centre's_charge": 1.53, "centre's_neighbours": [{"atoms": "Si2–Ge5", "group": "GeH₃, which leaves", "length_ang": 2.394, "bond_order": 0.86, "charge": 0.14}, {"atoms": "Si2–O1", "group": "OH₂", "length_ang": 2.097, "bond_order": 0.27, "charge": -0.69, "hydrogen_bonds_accepted": 0, "angle_from_the_leaving_atom": 88}, {"atoms": "Si2–O3", "group": "OH", "length_ang": 1.648, "bond_order": 0.75, "charge": -0.92, "hydrogen_bonds_accepted": 0, "angle_from_the_leaving_atom": 120}, {"atoms": "Si2–O4", "group": "OH", "length_ang": 1.65, "bond_order": 0.75, "charge": -0.92, "hydrogen_bonds_accepted": 0, "angle_from_the_leaving_atom": 121}, {"atoms": "Si2–O6", "group": "O(O)", "length_ang": 1.79, "bond_order": 0.53, "charge": -0.51, "hydrogen_bonds_accepted": 1, "angle_from_the_leaving_atom": 89}]}, {"point": "saddle 2", "what": "Between the two ends of its descents, Ge5–O6 forms, Si2–Ge5 breaks, O6–O7 breaks, H22 moves from O3 to O12 and H27 moves from O14 to O10.", "unstable_mode_per_cm": "461i", "that_mode_mostly_changes": ["O6–O7", "Ge5–O6"], "free_energy_at_25_C_kJ_per_mol": {"ωB97M-V": 84.2, "PBE0-D3(BJ)": 69.2, "r²SCAN-D4": 43.3, "LC-ωPBE-D3(BJ)": 97.9, "ωB97M-V in C-PCM": 97.8}, "energy_without_thermal_terms_by_ωB97M-V_kJ_per_mol": 23.8, "centre": "Si2", "centre's_charge": 1.61, "centre's_neighbours": [{"atoms": "Si2–Ge5", "group": "GeH₃, which leaves", "length_ang": 2.477, "bond_order": 0.69, "charge": 0.18}, {"atoms": "Si2–O1", "group": "OH", "length_ang": 1.652, "bond_order": 0.75, "charge": -0.9, "hydrogen_bonds_accepted": 0, "angle_from_the_leaving_atom": 122}, {"atoms": "Si2–O3", "group": "OH₂", "length_ang": 1.916, "bond_order": 0.37, "charge": -0.7, "hydrogen_bonds_accepted": 0, "angle_from_the_leaving_atom": 88}, {"atoms": "Si2–O4", "group": "OH", "length_ang": 1.659, "bond_order": 0.72, "charge": -0.9, "hydrogen_bonds_accepted": 1, "angle_from_the_leaving_atom": 120}, {"atoms": "Si2–O6", "group": "O(O)", "length_ang": 1.714, "bond_order": 0.63, "charge": -0.56, "hydrogen_bonds_accepted": 0, "angle_from_the_leaving_atom": 74}], "other_changing_bonds": [{"atoms": "O3–H22", "length_ang": 1.026, "bond_order": 0.65}, {"atoms": "Ge5–O6", "length_ang": 2.601, "bond_order": 0.16}, {"atoms": "O6–O7", "length_ang": 1.653, "bond_order": 0.73}, {"atoms": "O10–H27", "length_ang": 1.538, "bond_order": 0.18}, {"atoms": "O12–H22", "length_ang": 1.538, "bond_order": 0.18}, {"atoms": "O14–H27", "length_ang": 1.026, "bond_order": 0.64}]}, {"point": "the products' complex", "molecules": "GeSiH₆O₄ + HSO₄⁻ + H₃O⁺ + 2 H₂O", "free_energy_at_25_C_kJ_per_mol": {"ωB97M-V": -471.9, "PBE0-D3(BJ)": -458.9, "r²SCAN-D4": -461.3, "LC-ωPBE-D3(BJ)": -471.7, "ωB97M-V in C-PCM": -471.4}, "energy_without_thermal_terms_by_ωB97M-V_kJ_per_mol": -536.0, "centre": "Si2", "centre's_charge": 1.95, "centre's_neighbours": [{"atoms": "Si2–Ge5", "group": "GeH₃(O), which leaves", "length_ang": 3.185, "bond_order": 0, "charge": 0.84}, {"atoms": "Si2–O1", "group": "OH", "length_ang": 1.624, "bond_order": 0.78, "charge": -0.93, "hydrogen_bonds_accepted": 0}, {"atoms": "Si2–O3", "group": "OH", "length_ang": 1.652, "bond_order": 0.7, "charge": -0.87, "hydrogen_bonds_accepted": 1}, {"atoms": "Si2–O4", "group": "OH", "length_ang": 1.631, "bond_order": 0.76, "charge": -0.91, "hydrogen_bonds_accepted": 0}, {"atoms": "Si2–O6", "group": "O(Ge)", "length_ang": 1.628, "bond_order": 0.74, "charge": -0.96, "hydrogen_bonds_accepted": 1}]}], "barrier": {"at_25_C_kJ_per_mol": {"ωB97M-V": 84.2, "PBE0-D3(BJ)": 69.2, "r²SCAN-D4": 58.6, "LC-ωPBE-D3(BJ)": 97.9, "ωB97M-V in C-PCM": 97.8}, "range_over_the_methods_kJ_per_mol": 39.3, "that_range_as_percent_of_ωB97M-V's_barrier": 47, "by_ωB97M-V_it_runs": "from the separate reactants to saddle 2", "its_parts_by_ωB97M-V_kJ_per_mol": {"energy_in_a_vacuum": 43.5, "the_continuum": -19.7, "zero_point_energy": 4.8, "thermal_enthalpy": -1.2, "minus_T_times_entropy": 56.7}, "the_same_rise_by_the_structures'_B3LYP-D4_kJ_per_mol": 66.6}, "rates": [{"celsius": 25, "barrier_by_ωB97M-V_kJ_per_mol": 84.2, "log10_of_the_rate_per_second_with_1_mol_per_L_of_etchant_with_its_parts_together": {"ωB97M-V": -2.0, "PBE0-D3(BJ)": 0.7, "r²SCAN-D4": 2.5, "LC-ωPBE-D3(BJ)": -4.4, "ωB97M-V in C-PCM": -4.3}}, {"celsius": 80, "barrier_by_ωB97M-V_kJ_per_mol": 95.2, "log10_of_the_rate_per_second_with_1_mol_per_L_of_etchant_with_its_parts_together": {"ωB97M-V": -1.2, "PBE0-D3(BJ)": 1.0, "r²SCAN-D4": 2.8, "LC-ωPBE-D3(BJ)": -3.2, "ωB97M-V in C-PCM": -3.2}}, {"celsius": 130, "barrier_by_ωB97M-V_kJ_per_mol": 105.1, "log10_of_the_rate_per_second_with_1_mol_per_L_of_etchant_with_its_parts_together": {"ωB97M-V": -0.7, "PBE0-D3(BJ)": 1.2, "r²SCAN-D4": 3.0, "LC-ωPBE-D3(BJ)": -2.5, "ωB97M-V in C-PCM": -2.5}}], "net_reaction": {"about": "That bond's reaction with the neutral reagent, between separate molecules in the continuum with no explicit water, each at 1 mol/L but for water, which is pure. The path's own products may differ from these, as by taking up water. Against eight measured equilibria, ωB97M-V's net reactions are 28 kJ/mol (109%) too favourable for the four in which HF replaces a borate's OH, and 6 (47%) off on average for the rest.", "smiles": "O=S(=O)(O)OO + O[Si](O)(O)[GeH3] >> O=S(=O)(O)O + O[Si](O)(O)[O][GeH3]", "free_energy_at_25_C_kJ_per_mol": {"ωB97M-V": -492.0, "PBE0-D3(BJ)": -470.9, "r²SCAN-D4": -474.9, "LC-ωPBE-D3(BJ)": -489.1, "CCSD(T)": -497.0, "ωB97M-V in C-PCM": -488.3}, "energy_without_thermal_terms_by_ωB97M-V_kJ_per_mol": -498.9}, "other_saddles_or_held_points": {"about": "These are the structures' own B3LYP-D4 energies, with no thermal terms, above the reactants' complex. None is on the paths above.", "list": [{"between": ["the reactants' complex", "the products' complex"], "is_a_saddle": true, "energy_kJ_per_mol": 89.6, "changing_bonds_ang": ["Si–Ge 2.49", "Si–O 1.98", "Ge–O 2.70", "O–O 1.65", "O–H 1.05", "O–H 1.49", "O–H 1.09", "O–H 1.38"]}]}, "starts_in_the_search": 6837, "series": ["Si–GeH₃, with OH or GeH₃ on the centre, in which what changes is the number of GeH₃ groups on the centre", "Si–GeH₃, with H or OH on the centre, in which what changes is the number of OH groups on the centre", "Si–GeH₃, with OH or F on the centre, in which what changes is the number of F groups on the centre", "M(OH)₃–M′H₃, in which what changes is the elements M and M′", "Si(OH)₃–GeH₃ with each etchant"], "structures_ang": {"the separate cluster": ["O -0.523 -1.989 -0.038", "Si 0.410 -0.636 0.072", "O 1.190 -0.722 1.519", "O 1.567 -0.769 -1.092", "Ge -0.868 1.366 -0.151", "H -1.134 -2.079 -0.785", "H 0.675 -0.618 2.335", "H 2.160 -0.019 -1.254", "H -1.792 1.560 1.068", "H -1.745 1.314 -1.419", "H 0.060 2.593 -0.255"], "the reactants' complex": ["O -1.283 1.701 0.858", "Si -1.780 0.497 -0.133", "O -1.194 0.719 -1.680", "O -1.112 -0.941 0.312", "Ge -4.154 0.427 -0.025", "O 1.497 0.619 -1.824", "O 1.895 -0.490 -2.646", "S 2.035 -1.870 -1.730", "O 0.689 -2.185 -1.275", "O 2.577 -2.768 -2.719", "O 2.945 -1.532 -0.639", "O 1.443 2.149 0.844", "O 0.303 -1.227 2.610", "O 2.338 -0.193 1.552", "H 1.769 2.901 1.367", "H -1.518 1.476 -2.195", "H -0.463 -1.385 -0.287", "H -4.694 -0.692 -0.937", "H -4.758 1.769 -0.483", "H -4.615 0.150 1.419", "H 1.522 -0.661 2.014", "H -0.318 1.909 0.898", "H 1.713 2.331 -0.072", "H -0.328 -1.192 1.848", "H 0.502 0.619 -1.895", "H 0.407 -2.167 2.826", "H 2.550 -0.700 0.711", "H 2.033 0.736 1.281"], "saddle 1": ["O 0.154 2.837 1.612", "Si 0.120 1.182 0.899", "O -1.459 1.329 0.517", "O 0.563 0.357 2.250", "Ge 1.791 1.379 -0.785", "O -0.112 -0.998 0.187", "O -0.247 -1.098 -1.242", "S -1.789 -1.629 -1.605", "O -1.905 -2.955 -1.022", "O -1.714 -1.583 -3.046", "O -2.673 -0.648 -0.990", "O -1.098 4.733 0.600", "O 1.644 -2.763 0.613", "O 0.325 -4.669 -0.769", "H 0.985 3.181 1.984", "H -2.043 4.686 0.825", "H 0.397 0.762 3.116", "H 2.767 2.507 -0.391", "H 2.583 0.070 -0.946", "H 1.144 1.750 -2.133", "H 0.642 -1.691 0.387", "H -1.915 0.620 0.011", "H -0.388 3.637 1.168", "H -1.065 4.696 -0.371", "H 0.068 -5.449 -0.252", "H 2.473 -2.546 0.160", "H 1.258 -3.536 0.118", "H -0.505 -4.163 -0.896"], "intermediate 1": ["O -0.331 3.764 0.357", "Si -0.127 1.678 0.432", "O -1.195 1.726 -0.823", "O -0.749 1.893 1.945", "Ge 2.210 1.991 0.017", "O 0.150 -0.088 0.512", "O -1.092 -0.828 0.762", "S -0.961 -1.647 2.198", "O 0.145 -2.578 2.030", "O -2.274 -2.253 2.240", "O -0.707 -0.627 3.205", "O -1.461 -0.534 -2.519", "O 0.741 -1.529 -1.563", "O 0.425 -3.788 -0.463", "H -0.096 4.197 -0.482", "H -1.514 -0.299 -3.460", "H -0.743 1.092 2.509", "H 2.405 2.794 -1.287", "H 2.836 2.808 1.167", "H 2.993 0.670 -0.114", "H 0.704 -0.933 -0.747", "H -1.297 0.912 -1.363", "H 0.120 4.266 1.058", "H -2.257 -1.062 -2.339", "H 0.347 -3.498 0.475", "H -0.103 -1.268 -2.057", "H 0.628 -2.495 -1.191", "H 1.204 -4.365 -0.497"], "saddle 2": ["O -2.205 1.470 -0.409", "Si -0.845 0.662 0.065", "O -0.449 2.042 1.334", "O -0.986 -0.368 1.359", "Ge 1.370 1.075 -0.965", "O -0.731 -0.432 -1.249", "O -2.039 -1.399 -1.543", "S -1.728 -2.868 -1.016", "O -1.684 -2.804 0.447", "O -0.423 -3.271 -1.570", "O -2.836 -3.637 -1.548", "O 0.145 4.375 0.452", "O 1.468 -1.609 1.811", "O 1.790 -2.657 -0.432", "H -2.561 2.134 0.200", "H 0.165 1.818 2.054", "H -1.287 -1.277 1.111", "H 2.361 1.183 0.219", "H 1.943 0.062 -1.971", "H 1.293 2.454 -1.660", "H 2.179 -0.974 1.994", "H -0.213 2.980 0.993", "H -0.643 4.931 0.330", "H 0.522 4.273 -0.438", "H 2.227 -2.010 -1.016", "H 0.636 -1.080 1.793", "H 0.884 -2.882 -0.858", "H 1.647 -2.192 0.517"], "the products' complex": ["O 1.377 -0.410 -1.790", "Si 0.533 -1.535 -0.979", "O -1.043 -1.050 -1.084", "O 0.816 -3.000 -1.638", "Ge 1.993 -2.872 1.516", "O 0.915 -1.678 0.597", "O -1.717 1.067 -2.496", "S -1.143 2.368 -1.785", "O 0.273 2.075 -1.488", "O -1.915 2.565 -0.558", "O -1.323 3.413 -2.768", "O 0.065 0.299 2.106", "O -2.343 0.690 1.396", "O 1.317 2.237 1.043", "H 0.383 -0.496 1.575", "H -1.704 -1.377 -0.454", "H 0.760 -3.114 -2.598", "H 3.307 -2.936 0.730", "H 2.122 -2.214 2.891", "H 1.222 -4.195 1.530", "H -2.252 1.371 0.687", "H 1.069 0.524 -1.727", "H 0.580 1.115 1.726", "H -0.932 0.444 1.864", "H -1.529 0.243 -1.951", "H -2.896 1.095 2.082", "H 1.120 3.101 1.439", "H 0.942 2.271 0.131"]}, "run_times": ["search by a learned potential (OrbMol-v2) plus a model of solvation (28 atoms): 602 s on 32 vCPUs (AMD EPYC).", "convergence of saddles, with the descents to their ends, by B3LYP-D4 in C-PCM water, in PySCF, 5 runs (28 atoms): 740 to 2,172 s each on 16 vCPUs (AMD EPYC).", "relaxation of the lowest candidates by B3LYP-D4 in C-PCM water, in PySCF, 4 runs (28 atoms): 721 to 1,214 s each on 16 vCPUs (AMD EPYC).", "vibrations by B3LYP-D4 in C-PCM water, in PySCF, 5 runs (28 atoms): 580 to 1,144 s each on 32 vCPUs (AMD EPYC).", "def2-TZVPD single points in PySCF, in four functionals in SMD water, and in ωB97M-V also in C-PCM and a vacuum, 8 runs (28 atoms): 729 to 1,176 s each on 8 vCPUs (AMD EPYC, Intel Xeon).", "search by a learned potential (OrbMol-v2) plus a model of solvation, 3 runs (11 to 17 atoms): 26 to 750 s each on 16 vCPUs (AMD EPYC, Intel Xeon).", "relaxation of the lowest candidates by B3LYP-D4 in C-PCM water, in PySCF, 4 runs (7 to 12 atoms): 51 to 149 s each on 4 vCPUs (AMD EPYC).", "vibrations by B3LYP-D4 in C-PCM water, in PySCF, 4 runs (7 to 12 atoms): 86 to 251 s each on 4 vCPUs (AMD EPYC, Intel Xeon).", "relaxation of the lowest candidates by B3LYP-D4 in C-PCM water, in PySCF (17 atoms): 199 s on 8 vCPUs (AMD EPYC).", "vibrations by B3LYP-D4 in C-PCM water, in PySCF (17 atoms): 281 s on 16 vCPUs (AMD EPYC).", "search by a learned potential (OrbMol-v2) plus a model of solvation, 2 runs (7 to 8 atoms): 141 to 193 s each on 4 vCPUs (AMD EPYC).", "def2-TZVPD single points in PySCF, in four functionals in SMD water, and in ωB97M-V also in C-PCM and a vacuum, 5 runs (7 to 17 atoms): 83 to 347 s each on 4 vCPUs (AMD EPYC)."]}